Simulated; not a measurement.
{"formula": "Zr2Te4O11Br2", "space_group": "P-1", "property": "electric field gradients and quadrupole couplings", "method": {"name": "r²SCAN+rVV10", "program": "dft", "known_error": "In our tests on 74 crystals, 83 quadrupole couplings of various elements lay typically 10% from the measured ones, and within 25% four times in five, though small ones can be far off."}, "notes": ["The gradients are for atoms at rest. Vzz is the tensor's principal value of largest size. A coupling is the size of eQVzz/h, for the isotope's tabulated quadrupole moment Q (Stone, IAEA, INDC(NDS)-0833, 2021). A site's number counts its element's sites in the structure's order.", "Spin–orbit coupling is left out, which can move the gradients at and beside Te. In our tests it moved some heavy elements' by next to nothing, and Bi's in Bi₂Se₃ by over half.", "The remaining notes are on the crystal's structure and ground state.", "The gap in r²SCAN+rVV10 is typically 20 to 30% too narrow, by our tests."], "caution": "Some of these results are doubtful; see the notes after them.", "structure": {"cell": {"a": 7.818, "b": 9.487, "c": 10.542, "alpha": 112.05, "beta": 106.34, "gamma": 99.6}, "sites": [["Zr", "2i", 0.1138, 0.3891, 0.3799], ["Zr", "2i", 0.3746, 0.111, 0.1085], ["Te", "2i", 0.0211, 0.2692, 0.0084], ["Te", "2i", 0.2307, 0.0264, 0.7455], ["Te", "2i", 0.2464, 0.4998, 0.7812], ["Te", "2i", 0.4933, 0.7714, 0.4806], ["Br", "2i", 0.1035, 0.876, 0.3671], ["Br", "2i", 0.3691, 0.617, 0.1127], ["O", "2i", 0.0642, 0.606, 0.8254], ["O", "2i", 0.0757, 0.8264, 0.6831], ["O", "2i", 0.104, 0.4884, 0.5956], ["O", "2i", 0.167, 0.9139, 0.0497], ["O", "2i", 0.1838, 0.1387, 0.9227], ["O", "2i", 0.1859, 0.2606, 0.179], ["O", "2i", 0.2976, 0.591, 0.4209], ["O", "2i", 0.3183, 0.3258, 0.504], ["O", "2i", 0.4198, 0.012, 0.897], ["O", "2i", 0.4366, 0.6753, 0.8299], ["O", "2i", 0.4841, 0.1336, 0.3227]], "relaxed_in": "r²SCAN+rVV10", "starting_structure": "a measured one from the Crystallography Open Database"}, "values": {"sites": {"Zr1": {"Vzz_1e21_V_per_m2": -6.41, "asymmetry": 0.98, "isotope": "91Zr", "quadrupole_coupling_size_MHz": 27.3, "highest_NQR_line_MHz": 7.24}, "Zr2": {"Vzz_1e21_V_per_m2": 6.41, "asymmetry": 0.92, "isotope": "91Zr", "quadrupole_coupling_size_MHz": 27.3, "highest_NQR_line_MHz": 7.3}, "Te1": {"Vzz_1e21_V_per_m2": -53.0, "asymmetry": 0.51}, "Te2": {"Vzz_1e21_V_per_m2": -48.3, "asymmetry": 0.39}, "Te3": {"Vzz_1e21_V_per_m2": -48.5, "asymmetry": 0.39}, "Te4": {"Vzz_1e21_V_per_m2": -47.1, "asymmetry": 0.02}, "Br1": {"Vzz_1e21_V_per_m2": 15.2, "asymmetry": 0.42, "Vzz_axis": "towards a neighbouring Te", "isotope": "79Br", "quadrupole_coupling_size_MHz": 113, "highest_NQR_line_MHz": 58.3}, "Br2": {"Vzz_1e21_V_per_m2": 14.6, "asymmetry": 0.34, "Vzz_axis": "at 14° to its shortest bond (to Te)", "isotope": "79Br", "quadrupole_coupling_size_MHz": 109, "highest_NQR_line_MHz": 55.4}, "O1": {"Vzz_1e21_V_per_m2": 11.0, "asymmetry": 0.5, "isotope": "17O", "quadrupole_coupling_size_MHz": 6.82, "highest_NQR_line_MHz": 1.96}, "O2": {"Vzz_1e21_V_per_m2": 11.4, "asymmetry": 0.27, "isotope": "17O", "quadrupole_coupling_size_MHz": 7.05, "highest_NQR_line_MHz": 2.09}, "O3": {"Vzz_1e21_V_per_m2": 9.21, "asymmetry": 0.37, "isotope": "17O", "quadrupole_coupling_size_MHz": 5.7, "highest_NQR_line_MHz": 1.67}, "O4": {"Vzz_1e21_V_per_m2": 11.2, "asymmetry": 0.03, "isotope": "17O", "quadrupole_coupling_size_MHz": 6.91, "highest_NQR_line_MHz": 2.07}, "O5": {"Vzz_1e21_V_per_m2": 11.1, "asymmetry": 0.45, "isotope": "17O", "quadrupole_coupling_size_MHz": 6.85, "highest_NQR_line_MHz": 1.98}, "O6": {"Vzz_1e21_V_per_m2": 11.0, "asymmetry": 0.48, "isotope": "17O", "quadrupole_coupling_size_MHz": 6.81, "highest_NQR_line_MHz": 1.96}, "O7": {"Vzz_1e21_V_per_m2": 10.6, "asymmetry": 0.09, "isotope": "17O", "quadrupole_coupling_size_MHz": 6.56, "highest_NQR_line_MHz": 1.96}, "O8": {"Vzz_1e21_V_per_m2": 10.2, "asymmetry": 0.31, "isotope": "17O", "quadrupole_coupling_size_MHz": 6.32, "highest_NQR_line_MHz": 1.86}, "O9": {"Vzz_1e21_V_per_m2": 8.88, "asymmetry": 0.38, "isotope": "17O", "quadrupole_coupling_size_MHz": 5.49, "highest_NQR_line_MHz": 1.6}, "O10": {"Vzz_1e21_V_per_m2": 11.1, "asymmetry": 0.24, "isotope": "17O", "quadrupole_coupling_size_MHz": 6.89, "highest_NQR_line_MHz": 2.04}, "O11": {"Vzz_1e21_V_per_m2": 10.0, "asymmetry": 0.35, "isotope": "17O", "quadrupole_coupling_size_MHz": 6.22, "highest_NQR_line_MHz": 1.82}}}, "ground_state": {"method": "r²SCAN+rVV10", "program": "dft", "energy_above_hull_meV_per_atom": 0, "magnetic_order": "none"}, "notes_on_the_results": {"notes": ["By Löwdin's projections, Br1's p orbital along the axis of Vzz holds 1.76 electrons, and the two across it 1.90 each on average; Br2's p orbital along the axis of Vzz holds 1.77 electrons, and the two across it 1.90 each on average. These counts move charge from anions to cations, so they compare only between sites with like neighbours, and to about 0.03 electron. In our tests an imbalance of under 0.2 electron followed the gradient poorly.", "Where the asymmetry is near 1, Vzz's sign and axis say little."]}, "run_times": {"this_property": ["r²SCAN+rVV10 single point with electric field gradients (38 atoms, 80 k-points): 44 s on 16 vCPUs (AMD EPYC).", "r²SCAN+rVV10 single point (38 atoms, 80 k-points): 62 s on 16 vCPUs (AMD EPYC).", "Together these used 28 vCPU-minutes."]}}